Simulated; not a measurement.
{"formula": "Sr2CoUO6", "space_group": "P2_1/c", "property": "refractive index and optical absorption", "method": {"name": "r²SCAN+U by independent particles, moved to HSE06's gap, without excitons, local fields, phonons or spin–orbit coupling", "program": "dft", "known_error": "We have no test on magnets, and in our tests on 54 other crystals with direct gaps over 1.2 eV, it missed the refractive index measured below the gap by 3% on average."}, "notes": ["Spin–orbit coupling, which is left out, narrows the band gap by an estimated 0.22 eV, and may move the onsets by as much.", "The onsets share the error of HSE06's gap. In our tests on 44 magnetic insulators of 3d metals, HSE06 missed the measured gap, mostly an edge of absorption, by 0.7 eV on average, and was usually too wide.", "Coordinates of k are in the reciprocal axes of the conventional cell.", "The remaining notes are on the crystal's structure and ground state.", "In our tests on oxides, the gap in r²SCAN with a U missed measured ones by 0.5 eV on average, and was about as often too wide as too narrow.", "With spin–orbit coupling a gap in r²SCAN+U is usually too narrow, so it needn't be nearer the real one than the gap without.", "r²SCAN+U can choose the wrong magnetic order, or give one to a crystal that really has none."], "structure": {"cell": {"a": 5.793, "b": 5.839, "c": 10.008, "beta": 125.15}, "sites": [["Sr", "4e", 0.2402, 0.0365, 0.7486], ["Co", "2a", 0, 0, 0], ["U", "2d", 0.5, 0, 0.5], ["O", "4e", 0.1773, 0.2111, 0.4618], ["O", "4e", 0.2476, 0.7164, 0.4578], ["O", "4e", 0.3285, 0.0203, 0.252]], "relaxed_in": "r²SCAN+U (U = 2.3 eV on Co and 1 eV on uranium)", "starting_structure": "a calculated one from the Materials Project"}, "values": {"refractive_index_at_long_wavelengths": 2.07, "electronic_permittivity": 4.29, "refractive_index_at_589_nm": 2.13, "refractive_index_at_589_nm_by_polarisation": {"at 5° from c": 2.13, "along b": 2.13, "nearly perpendicular to the bc plane": 2.14}, "birefringence_at_long_wavelengths": 0.01, "birefringence_at_589_nm": 0.011, "abbe_number": 22, "onset_of_direct_absorption_at_1_per_μm_eV": 3.86, "onset_above_band_gap_eV": 0.87, "onset_of_direct_absorption_at_10_per_μm_eV": 3.97, "direct_absorption_at_589_nm_per_μm": 0, "efficiency_of_an_ideal_solar_cell_0.5_μm_thick_by_direct_absorption_percent": 0.7}, "ground_state": {"method": "r²SCAN+U", "program": "dft", "energy_above_hull_meV_per_atom": 12, "magnetic_order": "antiferromagnetic"}, "notes_on_the_results": {"notes": ["Every transition is moved up by 1.19 eV, which makes the least direct gap 3.02 eV, as in HSE06. The band gap in HSE06 is 2.99 eV, and without phonons nothing is absorbed between the two.", "The transition across r²SCAN+U's least direct gap, at the zone-boundary point k = (0, 0.5, 0.5), is forbidden or nearly so: its Kane energy 2|p|²/m is under 0.01 eV. No transition at that point up to 3.0 eV higher has a mean Kane energy of 1 eV.", "Direct absorption that is under 1 per μm, but can still matter in a thick piece, begins at the least direct gap of 3.02 eV.", "The polarisations' onsets lie close together: their spread, from where one reaches 1 per μm to where all do, is 0.01 eV.", "Up to 10 eV, the mean ε₂, smoothed, has peaks of 1.8 at 4.1 eV, 4.9 at 5.2 eV and 3.7 at 7.3 eV.", "Sunlight (AM1.5G) offers 1.9 mA/cm² above the band gap of 2.99 eV, of which a film 500 nm thick on a mirror, with no reflection at its front, absorbs 0.3. With only the radiative loss of a perfect absorber with that gap, a film's efficiency would be 0.7%.", "In a magnet one shift for all transitions is crude, and those within an ion's own shell, which colour many such crystals, are missing. If p, d or f levels of uranium form a band edge, spin–orbit coupling mixes them, which can brighten a weak or forbidden transition, though not one that parity forbids. r²SCAN+U misplaces the f levels of uranium, so the transitions from or to them are unreliable."]}, "run_times": {"this_property": ["HSE06 single point with band energies (20 atoms, 24 k-points, bands at 4 k-points, spin-polarised): 7.2 min on 16 vCPUs (AMD EPYC).", "r²SCAN+U single point with independent-particle optics, 2 runs (20 atoms, 150 k-points, spin-polarised): 2.2 min (1 k-point for the optics, 83 empty bands) and 29 min (114 empty bands) on 16 vCPUs (AMD EPYC).", "Together these used 10 vCPU-hours."]}}